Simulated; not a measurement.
{"formula": "Ba3CaLa2Cu6O14", "space_group": "Cmm2", "property": "relaxed structure and formation energy", "method": {"name": "r²SCAN", "program": "dft", "known_error": "On oxides and halides in our tests, it missed measured formation enthalpies by 0.07 eV per atom and volumes by 1% on average. Its competing phases and elements may have used any of our builds. Put on one zero, their energies agreed within 0.13 meV per atom in nine of ten, but about one magnetic run in fifty ended in another state."}, "notes": ["A learned potential took the relaxation's first steps, and DFT finished it. No distortion of lower symmetry was looked for, except any that an order of spins or orbitals brings, so the crystal may be unstable against one.", "The hull is built from a list of measured and predicted phases of these elements, in the same method. Most of those were relaxed by a learned potential and then loosely by DFT, which in a few left the potential's cell as it was.", "In our tests the cohesive energies of 22 transition metals missed by 0.4 eV per atom on average, and a compound carries its elements' errors in proportion.", "The states at the Fermi level are averaged over about 0.1 eV.", "A label such as Ba1 counts that element's sites, in the structure's order.", "Our list of phases has no other structure of this formula, so none was compared.", "The relaxed crystal is itself among the listed phases, one from the Materials Project.", "Without a U, r²SCAN can turn an insulating oxide or halide with moments into a metal.", "r²SCAN can give a metal moments that are too large, or that the real one lacks, and can choose the wrong order."], "values": {"formation_energy_eV_per_atom": -2.035, "energy_above_hull_meV_per_atom": 21, "cohesive_energy_eV_per_atom": 5.08, "band_gap_eV": 0.0, "states_at_fermi_level_per_eV_per_atom": 0.18, "unenhanced_sommerfeld_coefficient_mJ_per_K2_per_mol_of_atoms": 0.43, "density_g_per_cm3": 6.43, "volume_Å3_per_atom": 13.27, "magnetic_order": "antiferromagnetic", "kind_of_order_is_decided_in_this_method": true, "net_moment_μB_per_formula_unit": 0.0, "dimensions_of_bonding": 3, "is_polar": true, "nearest_neighbours_Å": {"Cu–O": 1.83, "Ca–O": 2.43, "La–O": 2.47, "Ba–O": 2.73}, "neighbours": {"Ba1": "10 O at 2.75 to 3.19 Å", "Ba2 and Ba3": "10 O at 2.73 to 2.93 Å", "Ca": "8 O at 2.43 to 2.53 Å [CaO₈ cube]", "La1": "8 O (4 at 2.47, 2 at 2.53 and 2 at 2.58 Å) [LaO₈ cube]", "La2": "10 O at 2.65 to 2.75 Å", "Cu1": "4 O (1 at 1.83, 1 at 1.84 and 2 at 1.96 Å) [CuO₄ square, angles 86 to 94°]", "Cu2": "5 O (2 at 1.92, 2 at 1.94 and 1 at 2.17 Å) [CuO₅ square pyramid]", "Cu3": "5 O (2 at 1.93, 2 at 1.95 and 1 at 2.32 Å) [CuO₅ square pyramid]", "O1": "2 Cu at 1.83 and 2.32 Å (180° apart) and 4 Ba (2 at 2.74 and 2 at 2.75 Å)", "O2": "2 Cu at 1.84 and 2.17 Å (180° apart), 2 Ba at 2.73 Å and 2 La at 2.75 Å", "O3 and O6": "2 Cu at 1.93 to 1.95 Å (167 to 168° apart), 1 Ca at 2.43 to 2.44 Å, 1 La at 2.47 Å and 2 Ba at 2.88 to 2.93 Å", "O4 and O7": "2 Cu at 1.92 to 1.94 Å (172 to 174° apart), 1 Ca at 2.49 to 2.53 Å, 2 La at 2.53 to 2.68 Å and 1 Ba at 2.86 to 2.87 Å", "O5": "2 Cu at 1.96 Å (163° apart), 1 La at 2.65 Å and 3 Ba (1 at 2.86, 1 at 2.88 and 1 at 3.19 Å)"}, "shortest_distances_of_other_pairs_Å": {"Ca–Cu": 3.21, "La–Cu": 3.22, "Ba–Cu": 3.35, "Cu–Cu": 3.48, "Ca–La": 3.59, "Ba–Ca": 3.67, "Ba–La": 3.68, "Ba–Ba": 3.82}, "lowest_mixture_of_other_formulas": [{"formula": "Ba2LaCu4O8", "space_group": "Cmmm", "share_of_atoms": 0.577, "formation_energy_eV_per_atom": -1.875, "structure_is_by_analogy": true}, {"formula": "Ba2Cu3O6", "space_group": "P2/m", "share_of_atoms": 0.211, "formation_energy_eV_per_atom": -1.609, "structure_is_from": "Alexandria"}, {"formula": "La2CuO4", "space_group": "I4/mmm", "share_of_atoms": 0.135, "formation_energy_eV_per_atom": -2.874, "structure_is_from": "the Materials Project"}, {"formula": "CaO", "space_group": "Fm-3m", "share_of_atoms": 0.077, "formation_energy_eV_per_atom": -3.219, "structure_is_from": "the Materials Project"}], "energy_above_that_mixture_meV_per_atom": 21}, "structure": {"cell": {"a": 7.649, "b": 7.748, "c": 11.64}, "sites": [["Ba", "2a", 0, 0, 0], ["Ba", "2a", 0, 0, 0.3644], ["Ba", "2b", 0, 0.5, 0.0016], ["Ca", "2b", 0, 0.5, 0.6859], ["La", "2a", 0, 0, 0.6807], ["La", "2b", 0, 0.5, 0.3778], ["Cu", "4c", 0.25, 0.25, 0.1885], ["Cu", "4c", 0.25, 0.25, 0.5333], ["Cu", "4c", 0.25, 0.25, 0.8322], ["O", "4c", 0.25, 0.25, 0.0313], ["O", "4c", 0.25, 0.25, 0.3469], ["O", "4d", 0.2499, 0, 0.8145], ["O", "4d", 0.257, 0, 0.544], ["O", "4d", 0.2825, 0, 0.201], ["O", "4e", 0, 0.2498, 0.8131], ["O", "4e", 0, 0.2578, 0.5407]], "relaxed_in": "r²SCAN", "before_relaxation": {"source": "a calculated one from the Materials Project", "space_group": "Cmm2", "cell": {"a": 7.695, "b": 7.86, "c": 11.717}, "sites": [["Ba", "2a", 0, 0, 0], ["Ba", "2a", 0, 0, 0.3639], ["Ba", "2b", 0, 0.5, 0.001], ["Ca", "2b", 0, 0.5, 0.6851], ["La", "2a", 0, 0, 0.6805], ["La", "2b", 0, 0.5, 0.3786], ["Cu", "4c", 0.25, 0.25, 0.1866], ["Cu", "4c", 0.25, 0.25, 0.5319], ["Cu", "4c", 0.25, 0.25, 0.8328], ["O", "4c", 0.25, 0.25, 0.0282], ["O", "4c", 0.25, 0.25, 0.3469], ["O", "4d", 0.2489, 0, 0.8132], ["O", "4d", 0.2588, 0, 0.5431], ["O", "4d", 0.2817, 0, 0.2025], ["O", "4e", 0, 0.2488, 0.8094], ["O", "4e", 0, 0.258, 0.5423]]}}, "notes_on_the_results": {"notes": ["Through its 10 O, Ba1 shares faces with 4 Ba, 1 La and 4 Cu, edges with 1 Ba and 4 Cu, and corners with 4 Ba, 4 Ca and 2 La. Through its 10 O, Ba2 shares faces with 5 La and 4 Cu, edges with 1 Ba and 4 Cu, and corners with 6 Ba and 4 Ca. Through its 10 O, Ba3 shares faces with 4 Ba, 1 Ca and 4 Cu, edges with 1 La and 4 Cu, and corners with 6 Ba and 4 La. Through its 8 O, Ca shares faces with 1 Ba and 1 La, edges with 4 La and 8 Cu, and corners with 8 Ba. Through its 8 O, La1 shares faces with 2 Ba, edges with 4 Ca and 8 Cu, and corners with 4 Ba and 4 La. Through its 10 O, La2 shares faces with 4 Ba, 1 Ca and 4 Cu, edges with 1 Ba and 4 Cu, and corners with 2 Ba and 8 La. Through its 4 O, Cu1 shares edges with 6 Ba and 2 La, and corners with 4 Cu (Cu–O–Cu 163 to 180°). Through its 5 O, Cu2 shares faces with 2 Ba and 2 La, edges with 2 Ca and 2 La, and corners with 5 Cu (Cu–O–Cu 172 to 180°). Through its 5 O, Cu3 shares faces with 4 Ba, edges with 2 Ca and 2 La, and corners with 5 Cu (Cu–O–Cu 167 to 180°).", "The formation energy is relative to bcc Ba, fcc Ca, double hcp La, fcc Cu and O₂ molecules."]}, "run_times": {"relaxation_and_ground_state": ["The learned potential PET-MAD, first guess at the structure, which DFT may not use (26 atoms): 15 s on 4 vCPUs (AMD EPYC).", "r²SCAN single point, 2 runs (26 atoms): 53 s (36 k-points, spin-polarised) and 69 s (72 k-points, light settings) on 4 vCPUs.", "r²SCAN single point, 10 runs (spin-polarised): from 19 s (26 atoms, 72 k-points, light settings) to 2.7 min (26 atoms, 300 k-points) on 16 vCPUs, summing to 9.7 min.", "r²SCAN relaxation, 3 runs (26 atoms, 144 k-points, spin-polarised): from 43 s (4 steps) to 87 s (6 steps) on 16 vCPUs (AMD EPYC), summing to 2.9 min.", "r²SCAN single point with band energies (26 atoms, 300 k-points, bands at 186 k-points, spin-polarised): 2.1 min on 16 vCPUs (AMD EPYC).", "Together these used 4.1 vCPU-hours."]}}